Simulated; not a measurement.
{"formula": "Cu2AlBS4", "space_group": "I-4", "property": "point defect", "of": {"defect": "Al vacancy"}, "method": {"name": "HSE06 supercell at one k-point, with the atoms held where r²SCAN left them after a search in PBEsol, and corrected for its size", "program": "VASP 6.6.1, with our DFT code for the band gap and the permittivities, and pydefect 0.10.1 for the correction", "known_error": "This sort of defect wasn't checked systematically, but donors' levels deeper than 0.1 eV were 0.3 eV from measured ones on average, and anion vacancies' 0.5 eV."}, "notes": ["Each charge's spin was chosen at a k-point that splits degenerate levels, and in PBEsol unless another came close there, so a higher one may be the true one. Only the nearest neighbours are listed, so longer bonds may be left out.", "The remaining notes are on the crystal's structure and ground state.", "r²SCAN puts Cu's and Ag's filled d levels too high, so such a compound's gap is typically 0.6 to 1.1 eV too narrow, and can close."], "caution": "Some of these results are doubtful; see the notes after them.", "values": {"host_band_gap_eV": 3.0, "stable_charges": null, "transition_levels": [{"charges": "+2/0", "above_valence_band_eV": null, "below_conduction_band_eV": null}, {"charges": "0/-1", "above_valence_band_eV": 0.77, "below_conduction_band_eV": 2.23}, {"charges": "-1/-2", "above_valence_band_eV": 1.0, "below_conduction_band_eV": 2.0}, {"charges": "-2/-3", "above_valence_band_eV": 1.67, "below_conduction_band_eV": 1.33}]}, "structure": {"cell": {"a": 5.122, "c": 9.85}, "sites": [["Cu", "2a", 0, 0, 0], ["Cu", "2c", 0, 0.5, 0.25], ["Al", "2b", 0, 0, 0.5], ["B", "2d", 0, 0.5, 0.75], ["S", "8g", 0.2192, 0.2794, 0.6362]], "relaxed_in": "r²SCAN", "starting_structure": "a calculated one, made by putting other elements into a structure from the Materials Project or the Crystallography Open Database and relaxing it with the learned potential PET-OMat"}, "ground_state": {"method": "r²SCAN", "program": "our DFT code", "energy_above_hull_meV_per_atom": 12, "magnetic_order": "none"}, "notes_on_the_results": {"notes": ["Charges from +3 to −3 were calculated, in a supercell of 48 atoms whose images lie 9.5 Å apart. There, at one mean-value k-point, away from Γ, VASP relaxed 36 defect structures with PBEsol, and then, with r²SCAN, the best at each charge that the defect held. A relaxation stops, often at its first step in the second functional, once it is predicted to gain under 4 meV more in the first or 8 meV in the second, and that gain is counted. One that runs out of steps may have up to 50 meV left. The size correction (after Kumagai and Oba) uses a static permittivity of 8.5.", "VASP then ran HSE06 on seven of the defect's structures and on the perfect cell, with the atoms held. Those are the states that were stable in r²SCAN or might become so, and the hybrid hasn't tested any other charge. The valence-band top is the perfect cell's highest level, moved by r²SCAN's step from its k-point to the true top, and the gap of 3.0 eV is HSE06's by our DFT code.", "The study in r²SCAN has these doubts. The closed shell at a charge of +1 came out unstable beside a stable open one, from whose structure it wasn't started. So a lower form or spin of it may have been missed, and its energy and levels aren't settled. The hybrid ran only on its structures, so a level beside a charge of +1 isn't settled here either.", "As the Fermi level rises through the gap, the defect's charge seems to go from +2 to 0, then −1, then −2, then −3. (+2/0) isn't settled, and came out 0.03 eV above the valence-band top and 2.98 eV below the conduction-band bottom. It takes more than one electron at once (negative U), and there the charge +1 lies 0.43 eV higher. (0/−1) lies 0.77 eV above the valence-band top and 2.23 eV below the conduction-band bottom. (−1/−2) lies 1.00 eV above the valence-band top and 2.00 eV below the conduction-band bottom. (−2/−3) lies 1.67 eV above the valence-band top and 1.33 eV below the conduction-band bottom.", "Counting from the valence-band top, the study from r²SCAN's energies, in the same gap, has (+2/0) at 0.02 eV; (0/−1) shallow, about 0.19 eV from the valence-band top by a hydrogen-like model; (−1/−2) at 1.46 eV; (−2/−3) at 2.06 eV. Not all of that study's levels are settled.", "At a charge of −3, its 4 nearest S (at first 2.26 Å away) move about 0.05 Å inwards. At a charge of −2, with one unpaired electron and 66% of the atoms' spin on four S and four Cu, its 4 nearest S (at first 2.26 Å away) move about 0.05 Å inwards. At a charge of −1, its 4 nearest S (at first 2.26 Å away) move about 0.05 Å inwards. At a charge of 0, with three unpaired electrons, its 4 nearest S (at first 2.26 Å away) move about 0.05 Å inwards. At a charge of +2, with one unpaired electron and 40% of the atoms' spin on one S, one S atom nearby moves 2.2 Å, into the empty site, and then has 2 S at 2.08 to 2.13 Å.", "At a charge of +1, HSE06 leaves a force of 0.7 eV/Å, net of any in the perfect cell, on an atom of a localised state that misses being stable by 0.43 eV, so that state might gain up to some tenths of an eV by relaxing.", "At a charge of −1 or above, the vacancy's holes can bond the anions around it in many ways. So further starting structures brought those anions together, or moved one towards the empty site. The most promising new structures, if any, were also relaxed in r²SCAN, and count where it finds them clearly lower. A still lower one isn't ruled out. That near the valence-band top, and at so high a charge, (+2/0) may not lie in the gap at all, given the error of the correction for the cell's size.", "The charge −1 is stable by only 0.11 eV, which is within this method's error, so it may not be stable at all. HSE06 often makes so wide a gap too narrow, by a few tenths of an eV or, in the widest, by over 2 eV, so levels may lie further from one edge or both than is given, and one just inside the true gap may be missed."]}, "run_times": {"this_property": ["Our DFT code, r²SCAN single point (8 atoms, 75 k-points): 6 s on 4 vCPUs (AMD EPYC).", "Our DFT code, HSE06 single point with band energies (8 atoms, 75 k-points, bands at 4 k-points): 32 s on 16 vCPUs (AMD EPYC).", "Our DFT code, r²SCAN single point with band energies (8 atoms, 128 k-points, bands at 4 k-points): 6 s on 4 vCPUs (AMD EPYC).", "Our DFT code, r²SCAN DFPT Γ-point phonons, permittivity and Born charges with their ground state (8 atoms, 128 k-points, further k-points of its own for the field's response): 17 s on 16 vCPUs (AMD EPYC).", "pydefect, finite-size charge corrections, 47 runs: 2 to 3 s each on 4 vCPUs (AMD EPYC), summing to 1.8 min.", "Its runs, timed or not, include those on the perfect crystal, and the semilocal search for the defect's structures."]}}